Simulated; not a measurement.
{"formula": "Na2TiSe3", "space_group": "C2/m", "property": "electric field gradients and quadrupole couplings", "method": {"name": "r²SCAN", "program": "dft", "known_error": "In our tests on 74 crystals, 83 quadrupole couplings of various elements lay typically 10% from the measured ones, and within 25% four times in five, though small ones can be far off."}, "notes": ["The gradients are for atoms at rest. Vzz is the tensor's principal value of largest size. A coupling is the size of eQVzz/h, for the isotope's tabulated quadrupole moment Q (Stone, IAEA, INDC(NDS)-0833, 2021). A site's number counts its element's sites in the structure's order."], "values": {"sites": {"Na1": {"Vzz_1e21_V_per_m2": -1.15, "asymmetry": 0.07, "Vzz_axis": "towards a neighbouring Se", "isotope": "23Na", "quadrupole_coupling_size_MHz": 2.88, "highest_NQR_line_MHz": 1.44}, "Na2": {"Vzz_1e21_V_per_m2": 0.183, "asymmetry": 0.65, "Vzz_axis": "at 74° to its shortest bond (to Se)", "isotope": "23Na", "quadrupole_coupling_size_MHz": 0.461, "highest_NQR_line_MHz": 0.246}, "Na3": {"Vzz_1e21_V_per_m2": 0.62, "asymmetry": 0.71, "Vzz_axis": "at 90° to its shortest bond (to Se)", "isotope": "23Na", "quadrupole_coupling_size_MHz": 1.55, "highest_NQR_line_MHz": 0.84}, "Ti": {"Vzz_1e21_V_per_m2": -0.47, "asymmetry": 0.38, "isotope": "49Ti", "quadrupole_coupling_size_MHz": 2.8, "highest_NQR_line_MHz": 0.591}, "Se1": {"Vzz_1e21_V_per_m2": -6.42, "asymmetry": 0.13}, "Se2": {"Vzz_1e21_V_per_m2": -5.37, "asymmetry": 0.16}}}, "structure": {"cell": {"a": 6.75, "b": 11.73, "c": 7.187, "beta": 108.7}, "sites": [["Na", "2a", 0, 0, 0], ["Na", "2d", 0, 0.5, 0.5], ["Na", "4g", 0, 0.3464, 0], ["Ti", "4h", 0, 0.1703, 0.5], ["Se", "4i", 0.2024, 0, 0.7122], ["Se", "8j", 0.2416, 0.1854, 0.2839]], "relaxed_in": "r²SCAN", "starting_structure": "a calculated one from the Alexandria database"}, "ground_state": {"method": "r²SCAN", "program": "dft", "energy_above_hull_meV_per_atom": 0, "magnetic_order": "none"}, "notes_on_the_results": {"notes": ["The remaining notes are on the crystal's structure and ground state.", "At its size, the gap in r²SCAN is typically 20 to 40% too narrow, by our tests, and can be under half the real one."]}, "run_times": {"this_property": ["r²SCAN single point with electric field gradients (12 atoms, 160 k-points): 41 s on 4 vCPUs (Intel Xeon)."]}}